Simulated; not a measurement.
{"formula": "K2RuONI5", "space_group": "Pnma", "property": "spin–orbit splittings at the band edges", "method": {"name": "r²SCAN with spin–orbit coupling", "program": "dft", "known_error": "In our tests on 11 semiconductors with no atom heavier than tellurium, r²SCAN's split-off energies were typically 5% under the measured ones (in Carrier and Wei, arXiv:cond-mat/0403409), while its gaps are usually too narrow, and its spin splittings have had only one test against measurement (Sakano et al., arXiv:1205.3005)."}, "notes": ["The bands, and so the gap, were made self-consistent with spin–orbit coupling, with no atom moved.", "The crystal has an inversion, which with time reversal keeps every level twofold, so no band's spins are split.", "Coordinates of k are in the reciprocal axes of the conventional cell.", "The remaining notes are on the crystal's structure and ground state.", "The gap of a halide in r²SCAN+rVV10 is typically 25 to 35% too narrow, by our tests.", "With spin–orbit coupling a gap in r²SCAN+rVV10 is usually too narrow, so it needn't be nearer the real one than the gap without."], "caution": "The crystal's structure or ground state is in some doubt; see the notes after the results.", "structure": {"cell": {"a": 14.663, "b": 11.529, "c": 7.714}, "sites": [["K", "8d", 0.1415, 0.0006, 0.1537], ["Ru", "4c", 0.1081, 0.25, 0.6816], ["O", "4c", 0.4673, 0.25, 0.0757], ["N", "4c", 0.0195, 0.25, 0.535], ["I", "4c", 0.0017, 0.25, 0.9735], ["I", "4c", 0.2218, 0.25, 0.4001], ["I", "4c", 0.261, 0.25, 0.8877], ["I", "8d", 0.1104, 0.0129, 0.6879]], "relaxed_in": "r²SCAN+rVV10", "starting_structure": "a calculated one from the Materials Project"}, "values": {"r²SCAN_gap_without_the_coupling_eV": 1.58, "r²SCAN_gap_with_the_coupling_eV": 1.46, "valence_top_at": "near k = (0, 0, 0.24)", "conduction_bottom_at": "near k = (0, 0, 0.24)", "valence_spin_splitting_meV": 0, "valence_spin_splitting_coefficient_α_eV_Å": 0, "conduction_spin_splitting_meV": 0, "conduction_spin_splitting_coefficient_α_eV_Å": 0}, "ground_state": {"method": "r²SCAN+rVV10", "program": "dft", "energy_above_hull_meV_per_atom": 59, "magnetic_order": "none"}, "notes_on_the_results": {"notes": ["Without the coupling, neither edge is a threefold level that lies clear of the other bands, so no split-off energy is given.", "The remaining notes are on the crystal's structure and ground state.", "The ground state's band edges weren't searched for again with spin–orbit coupling, so its gap with that may be too wide."]}, "run_times": {"this_property": ["r²SCAN single point (40 atoms, 12 k-points): 77 s on 4 vCPUs (Intel Xeon).", "r²SCAN single point (40 atoms, 36 k-points): 27 s on 16 vCPUs (AMD EPYC).", "r²SCAN single point with band energies, 4 runs (40 atoms, 12 k-points): from 18 s (bands at 16 k-points) to 2.7 min (bands at 53 k-points) on 16 vCPUs, summing to 4.4 min.", "r²SCAN+SOC single point with band energies (40 atoms, 12 k-points, with a search for the band edges over many further k-points): 76 s on 16 vCPUs (AMD EPYC).", "Together these used 1.7 vCPU-hours."]}}